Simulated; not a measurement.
{"formula": "BaSr2GaO4F", "space_group": "I4/mcm", "property": "phonon spectrum", "method": {"name": "harmonic phonons by finite displacements in r²SCAN", "program": "The DFT code for the forces and phonopy 4.13 for the interpolation, with our own scripts for the force constants and sums", "known_error": "In our tests of r²SCAN on insulators without moments, the highest optical frequency at Γ, without any longitudinal shift, was typically 1.3% from the measured one (91 crystals) and the entropy at 298 K 1.2% (62), with nine in ten within about 6 and 4%, but one soft polar mode was 30% too low."}, "notes": ["The force constants are from frozen waves at 4 distinct wavevectors, on a superlattice that is at least 13 Å across.", "The LO–TO splitting is from Born charges and ε∞ found by perturbation theory with r²SCAN.", "The optical frequencies at Γ are without the shift of the longitudinal modes.", "The sums over the modes are given whether or not the crystal survives to each temperature, and leave out anharmonicity and thermal expansion.", "An instability between the calculated wavevectors could be missed, as could a weak one to a uniform strain.", "The Debye temperature is that of a Debye spectrum with the same mean frequency, and can lie far from the usual one, which rests on the sound waves.", "The dispersion's lines are in the reciprocal axes of the conventional cell, and run from Γ up to the wave that doubles the primitive cell. A point with * is interpolated, which is least sure for the lowest branches, and can make a real mode imaginary. At ζ = 0 the longitudinal modes have their shift for that direction.", "Wavevectors q are in the reciprocal axes of the conventional cell.", "The remaining notes are on the crystal's structure and ground state.", "The gap in r²SCAN is typically 20 to 30% too narrow, by our tests."], "values": {"has_imaginary_modes": false, "highest_frequency_cm-1": 678, "optical_frequencies_at_gamma_cm-1": [78, 78, 88, 99, 99, 108, 108, 114, 121, 138, 152, 154, 156, 156, 161, 173, 174, 174, 175, 175, 181, 198, 198, 200, 207, 210, 210, 226, 233, 238, 255, 255, 260, 260, 288, 319, 319, 330, 330, 330, 340, 389, 393, 558, 558, 595, 595, 608, 625, 658, 660], "highest_longitudinal_frequency_at_gamma_cm-1": 678, "frequencies_at_zone_boundary_cm-1": {"q = (1/2, 0, 1/2)": [70, 70, 75, 75, 97, 97, 109, 109, 121, 121, 129, 129, 137, 137, 143, 143, 153, 153, 161, 161, 184, 184, 190, 190, 195, 195, 207, 207, 216, 216, 228, 228, 249, 249, 271, 271, 279, 279, 302, 302, 325, 325, 382, 382, 390, 390, 559, 559, 602, 602, 632, 632, 665, 665], "q = (0, 0, 1)": [74, 74, 81, 81, 89, 93, 93, 108, 112, 132, 133, 134, 134, 150, 150, 152, 152, 155, 165, 170, 177, 178, 178, 179, 179, 195, 212, 213, 215, 215, 224, 241, 243, 258, 258, 284, 284, 288, 288, 332, 337, 347, 347, 355, 388, 398, 559, 559, 596, 596, 605, 665, 675, 676], "q = (1/2, 1/2, 0)": [79, 85, 87, 89, 89, 97, 101, 108, 110, 112, 116, 127, 137, 148, 150, 157, 159, 164, 167, 170, 173, 180, 185, 187, 188, 197, 204, 205, 209, 212, 219, 234, 244, 249, 271, 275, 276, 282, 286, 298, 302, 349, 367, 384, 401, 405, 558, 562, 598, 607, 610, 635, 658, 676]}, "dispersion_cm-1": {"(ζ, 0, 0)": {"ζ = 0": [0, 0, 0, 78, 78, 88, 99, 103, 108, 108, 114, 121, 138, 153, 154, 156, 161, 161, 173, 174, 175, 175, 181, 196, 198, 200, 207, 210, 210, 214, 226, 233, 238, 255, 259, 260, 288, 294, 319, 330, 330, 330, 340, 389, 393, 405, 558, 558, 595, 608, 625, 647, 658, 660], "ζ = 1/2*": [63, 69, 80, 83, 93, 93, 113, 114, 116, 126, 129, 129, 134, 134, 137, 144, 153, 159, 160, 168, 168, 176, 185, 195, 199, 203, 207, 208, 210, 221, 225, 229, 240, 259, 272, 272, 274, 283, 298, 298, 322, 349, 360, 382, 392, 399, 558, 561, 601, 608, 617, 642, 660, 670], "ζ = 1": [74, 74, 81, 81, 89, 93, 93, 108, 112, 132, 133, 134, 134, 150, 150, 152, 152, 155, 165, 170, 177, 178, 178, 179, 179, 195, 212, 213, 215, 215, 224, 241, 243, 258, 258, 284, 284, 288, 288, 332, 337, 347, 347, 355, 388, 398, 559, 559, 596, 596, 605, 665, 675, 676]}, "(ζ, ζ, 0)": {"ζ = 0": [0, 0, 0, 78, 78, 88, 99, 103, 108, 108, 114, 121, 138, 153, 154, 156, 161, 161, 173, 174, 175, 175, 181, 196, 198, 200, 207, 210, 210, 214, 226, 233, 238, 255, 259, 260, 288, 294, 319, 330, 330, 330, 340, 389, 393, 405, 558, 558, 595, 608, 625, 647, 658, 660], "ζ = 1/4*": [48, 53, 80, 82, 83, 91, 98, 102, 118, 119, 119, 130, 136, 138, 143, 150, 161, 167, 169, 170, 175, 177, 178, 188, 196, 204, 207, 213, 215, 216, 217, 227, 232, 262, 266, 272, 286, 288, 289, 309, 311, 345, 372, 372, 390, 415, 558, 560, 596, 608, 618, 639, 658, 670], "ζ = 1/2": [79, 85, 87, 89, 89, 97, 101, 108, 110, 112, 116, 127, 137, 148, 150, 157, 159, 164, 167, 170, 173, 180, 185, 187, 188, 197, 204, 205, 209, 212, 219, 234, 244, 249, 271, 275, 276, 282, 286, 298, 302, 349, 367, 384, 401, 405, 558, 562, 598, 607, 610, 635, 658, 676]}, "(0, 0, ζ)": {"ζ = 0": [0, 0, 0, 78, 78, 88, 99, 99, 108, 108, 114, 130, 138, 153, 154, 156, 156, 161, 173, 174, 174, 175, 175, 181, 198, 198, 201, 210, 210, 226, 233, 238, 255, 255, 260, 260, 286, 288, 319, 319, 330, 330, 340, 389, 393, 396, 558, 558, 595, 595, 625, 658, 660, 678], "ζ = 1/2*": [47, 47, 80, 80, 80, 91, 97, 97, 113, 120, 120, 134, 134, 139, 153, 153, 162, 163, 165, 165, 178, 178, 182, 183, 184, 184, 208, 218, 218, 228, 229, 232, 258, 258, 263, 263, 267, 306, 308, 308, 336, 340, 340, 381, 390, 396, 558, 558, 596, 596, 614, 662, 668, 677], "ζ = 1": [74, 74, 81, 81, 89, 93, 93, 108, 112, 132, 133, 134, 134, 150, 150, 152, 152, 155, 165, 170, 177, 178, 178, 179, 179, 195, 212, 213, 215, 215, 224, 241, 243, 258, 258, 284, 284, 288, 288, 332, 337, 347, 347, 355, 388, 398, 559, 559, 596, 596, 605, 665, 675, 676]}}, "density_of_states": {"bin_width_cm-1": 40, "percent_of_modes": [0, 5, 13, 15, 15, 13, 8, 7, 3, 6, 1, 0, 0, 3, 2, 5, 5]}, "mean_frequency_cm-1": 262, "mean_frequency_by_element_cm-1": {"Ba": 100, "Sr": 152, "Ga": 255, "O": 363, "F": 244}, "debye_temperature_of_the_mean_frequency_K": 502, "widest_gap_cm-1": 143, "branch_groups": [{"branches": 46, "range_cm-1": [0, 415], "kinetic_energy_percent": {"O": 37, "Sr": 26, "Ba": 13, "F": 13, "Ga": 11}}, {"branches": 2, "range_cm-1": [558, 562], "kinetic_energy_percent": {"O": 87, "Ga": 13}}, {"branches": 6, "range_cm-1": [595, 678], "kinetic_energy_percent": {"O": 90}}], "zero_point_energy_meV_per_atom": 48.7, "vibrational_free_energy_meV_per_atom": {"50 K": 48, "100 K": 46, "200 K": 33, "298 K": 10, "600 K": -99, "1000 K": -301}, "vibrational_entropy_J_per_K_mol_atoms": {"50 K": 1.9, "100 K": 7.5, "200 K": 18.1, "298 K": 26.0, "600 K": 42.0, "1000 K": 54.4}, "isochoric_heat_capacity_J_per_K_mol_atoms": {"50 K": 4.6, "100 K": 11.7, "200 K": 18.5, "298 K": 21.3, "600 K": 23.9, "1000 K": 24.5}, "isochoric_specific_heat_at_298_K_J_per_g_K": 0.412, "mean_on_site_force_constant_N_per_m": {"Ba": 95, "Sr": 134, "Ga": 367, "O": 155, "F": 71}, "rms_displacement_along_one_axis_at_298_K_Å": {"Ba": 0.085, "Sr": 0.075, "Ga": 0.067, "O": 0.095, "F": 0.098}, "rms_displacement_along_one_axis_at_0_K_Å": {"Ba": 0.037, "Sr": 0.038, "Ga": 0.036, "O": 0.062, "F": 0.063}, "rms_displacement_by_axis_at_298_K_Å": {"Ba": {"c": 0.08, "perpendicular to c": 0.088}, "Sr": {"c": 0.077, "perpendicular to c": 0.073}, "Ga": {"c": 0.058, "perpendicular to c": 0.071}, "O": {"c": 0.085, "perpendicular to c": 0.099}, "F": {"c": 0.111, "perpendicular to c": 0.09}}}, "structure": {"cell": {"a": 6.904, "c": 11.427}, "sites": [["Ba", "4a", 0, 0, 0.25], ["Sr", "8h", 0.1676, 0.6676, 0], ["Ga", "4b", 0, 0.5, 0.25], ["O", "16l", 0.1432, 0.6432, 0.3577], ["F", "4c", 0, 0, 0]], "relaxed_in": "r²SCAN", "starting_structure": "a calculated one from the Materials Cloud three-dimensional crystals database, as copied in the data set Massive Atomic Diversity"}, "ground_state": {"method": "r²SCAN", "program": "dft", "energy_above_hull_meV_per_atom": 0, "magnetic_order": "none"}, "notes_on_the_results": {"notes": ["The zone's boundary is listed only where a wave doubles the cell. The softest mode there has 65% of its kinetic energy on Ba and 19% on Sr, and moves the atoms mostly perpendicular to c. Ba moves furthest."]}, "run_times": {"this_property": ["r²SCAN single point (18 atoms, 4×4×4 k-mesh): 13 s on 4 vCPUs (AMD EPYC).", "r²SCAN single point, 41 runs: from 8 s (18 atoms, 4×4×4 k-mesh) to 29 s (36 atoms, 32 k-points) on 16 vCPUs (AMD EPYC), summing to 14 min.", "r²SCAN DFPT permittivity and Born charges with their ground state (18 atoms, 32 k-points, further k-points of its own for the field's response): 11 s on 16 vCPUs (AMD EPYC).", "phonopy, phonon spectrum and thermal properties from given force constants (18 atoms): 4 s on 4 vCPUs (AMD EPYC).", "phonopy, phonon density of states from given force constants (18 atoms): 2 s on 4 vCPUs (AMD EPYC).", "phonopy, phonon dispersion from given force constants (18 atoms): 2 s on 4 vCPUs (AMD EPYC).", "Together these used 3.7 vCPU-hours."]}}